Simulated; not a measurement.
{"material": "amorphous Hf₅₃Ti₂₅Si₂₂ oxide", "nominal_atomic_percent": {"Hf": 17.67, "O": 66.67, "Si": 7.33, "Ti": 8.33}, "how_its_cells_were_made": "The learned potential PET-MAD-S 1.6 cooled 6 melts of about 100 atoms (starting temperature 4200 to 4300 K) at 91 to 95 K/ps, with its pressure corrected to DFT's, to 45% of their starting temperature, and then to 300 K in a few ps. VASP, in r²SCAN+rVV10 without spin, then relaxed each glass's atoms and volume at 0 K. Springs kept the hot anions from pairing. So fast a quench leaves more disorder than a real glass has, and the composition may really crystallise or unmix.", "cell": "Number 3 of 6. One cell's values scatter about the glass's.", "atoms_in_the_cell": {"Hf": 18, "O": 68, "Si": 7, "Ti": 9}, "structure": {"method": "A learned potential's quench, last relaxed in r²SCAN+rVV10 by our DFT code.", "cubic_cell_side_angstrom": 10.832, "positions_angstrom": {"Hf": [[3.85, 6.75, 7.4], [8.35, 7.14, 8.66], [6.43, 5.55, 4.5], [1.9, 2.24, 4.36], [4.3, 10.71, 6.26], [7.87, 5.92, 1.4], [2.0, 7.51, 1.17], [9.76, 8.38, 0.71], [0.22, 1.12, 1.19], [1.88, 5.39, 5.22], [4.04, 8.19, 4.13], [7.34, 8.9, 5.52], [5.15, 1.45, 9.02], [8.94, 3.16, 2.99], [10.61, 3.57, 9.13], [2.7, 2.9, 7.43], [6.2, 4.09, 7.15], [3.19, 10.72, 2.41]], "O": [[6.05, 7.47, 3.77], [1.49, 5.32, 1.47], [4.98, 6.6, 9.06], [2.02, 7.36, 8.28], [7.35, 8.12, 7.35], [5.8, 3.59, 5.06], [6.85, 4.58, 0.4], [8.47, 7.77, 2.22], [0.98, 2.05, 8.34], [7.77, 4.85, 3.18], [2.01, 9.42, 1.63], [7.47, 9.83, 3.55], [1.41, 3.52, 5.86], [8.9, 6.6, 10.66], [9.77, 10.24, 1.53], [9.47, 0.81, 3.74], [5.94, 0.41, 7.37], [4.76, 1.27, 0.2], [6.26, 3.2, 9.11], [7.16, 1.97, 2.97], [7.83, 4.96, 5.99], [0.4, 3.01, 2.71], [7.83, 2.66, 6.84], [5.63, 9.21, 9.78], [5.58, 0.79, 4.89], [0.25, 6.34, 4.66], [0.73, 5.27, 9.35], [7.12, 10.18, 1.16], [9.98, 4.15, 7.34], [3.7, 8.88, 7.3], [8.51, 7.42, 4.81], [4.76, 9.32, 2.36], [3.53, 0.29, 8.33], [8.26, 10.55, 6.14], [2.34, 1.29, 0.97], [7.42, 5.28, 8.64], [2.87, 4.97, 7.18], [7.2, 0.76, 9.37], [3.19, 9.99, 4.37], [5.08, 5.16, 3.04], [1.06, 10.09, 8.09], [8.83, 3.42, 9.86], [9.69, 4.69, 1.68], [6.34, 7.38, 0.92], [4.69, 2.78, 7.39], [3.18, 8.6, 10.3], [3.71, 1.76, 3.29], [9.13, 1.83, 1.42], [0.12, 7.58, 2.14], [3.17, 6.97, 5.48], [1.14, 0.53, 3.1], [3.74, 6.43, 0.7], [3.07, 1.56, 5.91], [0.21, 0.39, 10.22], [2.9, 6.98, 2.96], [3.67, 3.6, 1.17], [2.61, 4.29, 3.77], [0.55, 7.72, 10.39], [5.45, 5.83, 6.4], [10.63, 9.31, 4.42], [8.6, 8.94, 9.8], [3.31, 2.69, 9.53], [0.59, 0.99, 5.44], [0.49, 3.1, 0.23], [9.54, 3.3, 4.84], [5.35, 9.06, 5.52], [9.6, 0.85, 8.11], [10.19, 7.12, 8.06]], "Si": [[0.66, 6.84, 8.98], [10.83, 0.08, 4.29], [7.39, 4.11, 9.81], [3.46, 2.28, 0.27], [8.93, 3.78, 6.22], [0.26, 0.56, 8.62], [0.4, 4.16, 1.49]], "Ti": [[6.55, 8.7, 2.34], [3.52, 5.1, 2.19], [5.5, 2.18, 3.92], [10.09, 7.63, 3.89], [4.81, 7.57, 10.52], [7.88, 0.83, 7.43], [7.14, 9.99, 10.17], [2.69, 9.45, 8.68], [8.25, 0.36, 2.39]]}}, "density": {"method": "The volume that VASP's r²SCAN+rVV10 gave after the learned potential's quench.", "known_error": "It was 4% from the measured density (root mean square) in 45 oxide glasses and dense films.", "g_per_cm3": 6.44}, "thermal_conductivity": {"method": "Calculated by the harmonic theory of Allen and Feldman, in r²SCAN+rVV10 without spin, by our plane-wave PAW DFT code. That relaxed the cell's atoms again at its volume, to 0.003 eV/Å, and found its force constants by perturbation theory, at 500 eV and Γ. They were interpolated to 4×4×4 wavevectors, with the long-ranged forces of the Born charges. A mode's diffusivity sums its couplings to the others by the heat flux, and we gave that sum's delta function a Gaussian's standard deviation of 1.2 meV, which is four spacings of the lower half of the modes. The modes have Bose–Einstein statistics, and the structure is frozen at every temperature. Anharmonicity, the long free paths of sound waves, any electrons' heat and a film's interfaces are left out.", "known_error": "It usually reads low, and it failed its check on films. For about 55 bulk oxide glasses at room temperature, it gave a median 0.8 of the measured value, and 0.65 to 1.1 for eight in ten. About a quarter of those were measured as diffusivities, which we multiplied by our own heat capacities. For 19 oxide and nitride films the median was 0.8 too, but that range was 0.5 to 1.6, and it predicted the changes between one laboratory's films no better than assuming none. In–Zn and In–Ga–Zn oxides read 0.45 to 0.75, and no oxide of Hf or Zr could be checked. Other temperatures are nearly unchecked, and the cold values can be much lower still, as Si₃N₄'s was at 100 K.", "at_300_k_w_per_m_k": 0.747, "along_x_y_and_z_at_300_k_w_per_m_k": [0.789, 0.768, 0.684], "by_temperature_w_per_m_k": {"100 K": 0.357, "150 K": 0.498, "200 K": 0.606, "250 K": 0.687, "300 K": 0.747, "400 K": 0.826, "500 K": 0.872, "600 K": 0.901}}, "dielectric_response": {"method": "Perturbation theory in r²SCAN+rVV10 by our DFT code, on a shifted 2×2×2 mesh, with the ions' part from the harmonic modes at Γ. One soft mode can dominate that part in a cell.", "known_error": "These weren't themselves checked against measurements. In 356 oxide cells both constants were a median 2% above those of a method in VASP, whose static constant erred by about 25% against measured oxides. That one was 1.6 to 1.8 times too high for five of nine films with much La or Zr, and only 0.4 to 0.6 of the four highest measured constants, those of Nb₂O₅, SrTa₂O₆, LaLuO₃ and a bismuth borate.", "electronic_dielectric_constant": 4.06, "static_dielectric_constant": 15.1, "mean_born_charges_e": {"Hf": 5.02, "O": -2.33, "Si": 3.77, "Ti": 4.65}}, "run_times": ["r²SCAN+rVV10 relaxation, perturbation theory with a field and Allen–Feldman sums in our DFT code (102 atoms): 748 s on 16 vCPUs (AMD EPYC)."]}